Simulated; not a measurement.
{"formula": "Li6CuF8", "space_group": "I4/mmm", "property": "refractive index and optical absorption", "method": {"name": "r²SCAN by independent particles, moved to HSE06's gap, without excitons, local fields, phonons or spin–orbit coupling", "program": "dft", "known_error": "We have no test on magnets, and in our tests on 54 other crystals with direct gaps over 1.2 eV, it missed the refractive index measured below the gap by 3% on average."}, "notes": ["The onsets share the error of HSE06's gap. In our tests on 44 magnetic insulators of 3d metals, HSE06 missed the measured gap, mostly an edge of absorption, by 0.7 eV on average, and was usually too wide.", "Coordinates of k are in the reciprocal axes of the conventional cell.", "The remaining notes are on the crystal's structure and ground state.", "r²SCAN can choose the wrong magnetic order, or give one to a crystal that really has none."], "caution": "Some of these results are doubtful; see the notes after them.", "values": {"refractive_index_at_long_wavelengths": 1.4, "electronic_permittivity": 1.96, "refractive_index_at_589_nm": 1.41, "refractive_index_at_589_nm_by_polarisation": {"across c": 1.41, "along c": 1.39}, "birefringence_at_long_wavelengths": 0.019, "birefringence_at_589_nm": 0.019, "abbe_number": 84, "onset_of_direct_absorption_at_1_per_μm_eV": 4.36, "onset_above_band_gap_eV": 0.1, "onset_of_direct_absorption_at_10_per_μm_eV": 7.88, "direct_absorption_at_589_nm_per_μm": 0, "efficiency_of_an_ideal_solar_cell_0.5_μm_thick_by_direct_absorption_percent": 0.0}, "structure": {"cell": {"a": 5.67, "c": 8.414}, "sites": [["Li", "4c", 0, 0.5, 0], ["Li", "8f", 0.25, 0.25, 0.25], ["Cu", "2a", 0, 0, 0], ["F", "4d", 0, 0.5, 0.25], ["F", "4e", 0, 0, 0.2539], ["F", "8h", 0.2384, 0.2384, 0]], "relaxed_in": "r²SCAN", "starting_structure": "a calculated one from the Materials Project"}, "ground_state": {"method": "r²SCAN", "program": "dft", "energy_above_hull_meV_per_atom": 43, "magnetic_order": "ferromagnetic", "kind_of_order_is_decided_in_this_method": false}, "notes_on_the_results": {"notes": ["Every transition is moved up by 3.34 eV, which makes the least direct gap 4.36 eV, as in HSE06. The band gap in HSE06 is 4.25 eV, and without phonons nothing is absorbed between the two.", "The transition across r²SCAN's least direct gap, at the zone-boundary point k = (0.5, 0.5, 0.5), is weak: its Kane energy 2|p|²/m is 0.03 eV, as a mean over polarisations (0.00 across c and 0.09 along c). No transition at that point up to 3.0 eV higher has a mean Kane energy of 1 eV.", "The polarisations' onsets lie close together: their spread, from where one reaches 1 per μm to where all do, is 0.04 eV.", "Up to 11 eV, the mean ε₂, smoothed by 0.1 eV, has peaks of 0.33 at 4.5 eV, 0.32 at 7.9 eV, 0.97 at 8.7 eV and 0.33 at 10.2 eV.", "The shift exceeds the gap that it corrects, so the strength of the absorption near the edge is uncertain. Where that absorption is strong, the index is uncertain too, even at long wavelengths. In a magnet one shift for all transitions is crude, and those within an ion's own shell, which colour many such crystals, are missing.", "The remaining notes are on the crystal's structure and ground state.", "The crystal's relaxation began in space group Fm-3m with 15 atoms in the primitive cell, and didn't keep that symmetry.", "The magnetic order is undecided, since the lowest states are too close to rank with confidence.", "The gap depends on the order: in r²SCAN and on the same k-points, another state, with opposed spins and no net moment, has a gap that is 0.07 eV wider.", "Without a U, the gap in r²SCAN of a compound with moments on an open d shell can be several times too narrow."]}, "run_times": {"this_property": ["HSE06 single point with band energies (15 atoms, 75 k-points, bands at 4 k-points, spin-polarised): 23 s on 16 vCPUs (Intel Xeon).", "r²SCAN single point with independent-particle optics (15 atoms, 7×7×7 k-mesh, 82 bands, k·p interpolation between the k-points, spin-polarised): 28 s on 4 vCPUs (AMD EPYC).", "r²SCAN single point with independent-particle optics (15 atoms, 7×7×7 k-mesh, 1 k-point for the optics, 19 empty bands, spin-polarised): 23 s on 4 vCPUs (AMD EPYC).", "Together these used 9.5 vCPU-minutes."]}}